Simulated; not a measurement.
{"formula": "Mg5NiAg4", "space_group": "P4/mmm", "property": "relaxed structure and formation energy", "method": {"name": "r²SCAN", "program": "dft", "known_error": "On alloys and other crystals with few anions or none in our tests, it missed measured formation enthalpies by 0.05 eV per atom and volumes by 1.5% on average. Its competing phases and elements may have used any of our builds. Put on one zero, their energies agreed within 0.13 meV per atom in nine of ten, but about one magnetic run in fifty ended in another state."}, "notes": ["A learned potential took the relaxation's first steps, and DFT finished it. No distortion of lower symmetry was looked for, except any that an order of spins or orbitals brings, so the crystal may be unstable against one.", "The hull is built from a list of measured and predicted phases of these elements, in the same method. Most of those were relaxed by a learned potential and then loosely by DFT, which in a few left the potential's cell as it was.", "In our tests the cohesive energies of 22 transition metals missed by 0.4 eV per atom on average, and a compound carries its elements' errors in proportion.", "The states at the Fermi level are averaged over about 0.1 eV.", "A label such as Mg1 counts that element's sites, in the structure's order.", "The formation energy is relative to hcp Mg, ferromagnetic fcc Ni and fcc Ag.", "Our list of phases has no other structure of this formula, so none was compared."], "values": {"formation_energy_eV_per_atom": -0.173, "energy_above_hull_meV_per_atom": 24, "cohesive_energy_eV_per_atom": 2.64, "band_gap_eV": 0.0, "states_at_fermi_level_per_eV_per_atom": 0.35, "unenhanced_sommerfeld_coefficient_mJ_per_K2_per_mol_of_atoms": 0.82, "density_g_per_cm3": 5.92, "volume_Å3_per_atom": 17.16, "magnetic_order": "none", "dimensions_of_bonding": 3, "is_polar": false, "nearest_neighbours_Å": {"Mg–Ni": 2.68, "Mg–Ag": 2.84}, "neighbours": {"Mg1": "8 Ag at 2.85 Å and 4 Mg at 3.20 Å", "Mg2": "8 Ag (4 at 2.86 and 4 at 2.87 Å) and 4 Mg at 3.20 Å", "Mg3": "4 Ni at 2.68 Å, 4 Ag at 2.84 Å and 5 Mg (1 at 2.86 and 4 at 3.20 Å)", "Ni": "8 Mg at 2.68 Å and 2 Ag at 3.15 Å", "Ag1": "8 Mg (4 at 2.85 and 4 at 2.86 Å) and 4 Ag at 3.20 Å", "Ag2": "8 Mg (4 at 2.84 and 4 at 2.87 Å), 1 Ni at 3.15 Å and 4 Ag at 3.20 Å"}, "shortest_distances_of_other_pairs_Å": {"Ni–Ni": 3.2}, "lowest_mixture_of_other_formulas": [{"formula": "MgAg", "space_group": "Pm-3m", "share_of_atoms": 0.8, "formation_energy_eV_per_atom": -0.211, "structure_is_from": "the Materials Project"}, {"formula": "Mg2Ni", "space_group": "P6_222", "share_of_atoms": 0.1, "formation_energy_eV_per_atom": -0.123, "structure_is_from": "the Materials Project"}, {"formula": "MgNi2", "space_group": "P6_3/mmc", "share_of_atoms": 0.1, "formation_energy_eV_per_atom": -0.167, "structure_is_from": "the Materials Project"}], "energy_above_that_mixture_meV_per_atom": 24}, "structure": {"cell": {"a": 3.197, "c": 16.785}, "sites": [["Mg", "1a", 0, 0, 0], ["Mg", "2g", 0, 0, 0.2073], ["Mg", "2g", 0, 0, 0.4147], ["Ni", "1d", 0.5, 0.5, 0.5], ["Ag", "2h", 0.5, 0.5, 0.1031], ["Ag", "2h", 0.5, 0.5, 0.3122]], "relaxed_in": "r²SCAN", "before_relaxation": {"source": "a calculated one from the Alexandria database", "space_group": "P4/mmm", "cell": {"a": 3.277, "c": 16.496}, "sites": [["Mg", "1a", 0, 0, 0], ["Mg", "2g", 0, 0, 0.2059], ["Mg", "2g", 0, 0, 0.4132], ["Ni", "1d", 0.5, 0.5, 0.5], ["Ag", "2h", 0.5, 0.5, 0.103], ["Ag", "2h", 0.5, 0.5, 0.3105]]}}, "notes_on_the_results": {"notes": ["No lower state came from starting with parallel or opposed spins. The first, coarse run had moments, which died in the relaxation."]}, "run_times": {"relaxation_and_ground_state": ["The learned potential PET-OMat, first guess at the structure, which DFT may not use (10 atoms): 12 s on 4 vCPUs (AMD EPYC).", "r²SCAN single point, 6 runs (10 atoms): from 11 s (256 k-points, light settings) to 26 s (256 k-points, spin-polarised, light settings) on 4 vCPUs (AMD EPYC), summing to 1.9 min.", "r²SCAN single point, 4 runs (20 atoms, 128 k-points, spin-polarised, light settings): 13 to 20 s each on 16 vCPUs, summing to 71 s.", "r²SCAN relaxation, 3 runs (10 atoms): from 11 s (484 k-points, 5 steps) to 17 s (256 k-points, spin-polarised, 4 steps) on 16 vCPUs (AMD EPYC), summing to 43 s.", "r²SCAN single point with band energies (10 atoms, 288 k-points, bands at 162 k-points): 6 s on 16 vCPUs (AMD EPYC).", "Together these used 41 vCPU-minutes."]}}